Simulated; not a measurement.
{"formula": "RhPd2Sb4", "space_group": "C2/m", "property": "electric field gradients and quadrupole couplings", "method": {"name": "r²SCAN", "program": "our DFT code", "known_error": "In our tests on 74 crystals, 83 quadrupole couplings of various elements lay typically 10% from the measured ones, and within 25% four times in five, though small ones can be far off."}, "notes": ["The gradients are for atoms at rest. Vzz is the tensor's principal value of largest size. A coupling is the size of eQVzz/h, for the isotope's tabulated quadrupole moment Q (Stone, IAEA, INDC(NDS)-0833, 2021). A site's number counts its element's sites in the structure's order.", "Spin–orbit coupling is left out, which can move the gradients at and beside Sb. In our tests it moved some heavy elements' by next to nothing, and Bi's in Bi₂Se₃ by over half.", "The gradient at Pd is what is left of large parts that cancel. In our repeats of gradients over 0.3 × 10²¹ V/m² that passed our other checks, our DFT code's and VASP's sizes differed by over a quarter at 3 of 36 sites of Pd and 12 of 55 of Pt."], "caution": "Some of these results are doubtful; see the notes after them.", "values": {"sites": {"Rh": {"Vzz_1e21_V_per_m2": -2.21, "asymmetry": 0.8}, "Pd": {"Vzz_1e21_V_per_m2": -2.59, "asymmetry": 0.78, "isotope": "105Pd", "quadrupole_coupling_size_MHz": 41.3, "highest_NQR_line_MHz": 11.3}, "Sb1": {"Vzz_1e21_V_per_m2": 6.97, "asymmetry": 0.69, "Vzz_axis": "along a", "isotope": "121Sb", "quadrupole_coupling_size_MHz": 91.6, "highest_NQR_line_MHz": 25.5}, "Sb2": {"Vzz_1e21_V_per_m2": 18.1, "asymmetry": 0.24, "Vzz_axis": "at 74° to its shortest bond (to Rh)", "isotope": "121Sb", "quadrupole_coupling_size_MHz": 238, "highest_NQR_line_MHz": 70.5}}}, "structure": {"cell": {"a": 12.598, "b": 4.057, "c": 6.786, "beta": 119.71}, "sites": [["Rh", "2a", 0, 0, 0], ["Pd", "4i", 0.2647, 0, 0.2849], ["Sb", "4i", 0.106, 0, 0.4533], ["Sb", "4i", 0.3699, 0, 0.023]], "relaxed_in": "r²SCAN", "starting_structure": "a calculated one from the Alexandria database"}, "ground_state": {"method": "r²SCAN", "program": "our DFT code", "energy_above_hull_meV_per_atom": 50, "magnetic_order": "none"}, "notes_on_the_results": {"notes": ["By Löwdin's projections, Sb1's p orbital along the axis of Vzz holds 1.05 electrons, and the two across it 1.12 each on average; Sb2's p orbital along the axis of Vzz holds 0.98 electrons, and the two across it 1.11 each on average. These counts move charge from anions to cations, so they compare only between sites with like neighbours, and to about 0.03 electron. In our tests an imbalance of under 0.2 electron followed the gradient poorly.", "At Rh and Pd, a coarser mesh of k-points may change the gradient by up to a quarter, or by 0.04 × 10²¹ V/m² where it is small.", "Where the asymmetry is near 1, Vzz's sign and axis say little."]}, "run_times": {"this_property": ["Our DFT code, r²SCAN single point with electric field gradients, 2 runs (7 atoms): 17 s (1,296 k-points) and 36 s (2,880 k-points) on 16 vCPUs (AMD EPYC).", "Our DFT code, r²SCAN single point (7 atoms, 648 k-points): 14 s on 16 vCPUs (AMD EPYC).", "Together these used 18 vCPU-minutes."]}}